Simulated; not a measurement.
{"formula": "Ti3C2", "space_group": "C2/m", "property": "plasma frequency and Fermi velocity", "method": {"name": "r²SCAN", "program": "The DFT code and BoltzTraP2 26.3.1", "known_error": "In our tests on 28 metals, its plasma frequencies missed the measured ones by 13% in the median and were mostly too high, most of all in the magnets Fe and FeSn, at 1.7 and 2.6 times the measured."}, "notes": ["BoltzTraP2 interpolated the bands from 464 irreducible k-points. The sums over the Fermi surface are at 300 K, without spin–orbit coupling. The plasma frequency is Drude's, unscreened. All electrons are taken to have one mean free path λ, which isn't calculated. Correlations that make electrons heavier are left out."], "values": {"plasma_frequency_eV": 3.4, "rms_fermi_velocity_1e5_m_per_s": 3.57, "resistivity_times_mean_free_path_1e-16_ohm_m2": 15.6, "lowest_plasma_frequency_eV": 2.72, "highest_plasma_frequency_eV": 3.71, "resistivity_times_mean_free_path_along_best_axis_1e-16_ohm_m2": 13.3, "resistivity_times_mean_free_path_along_worst_axis_1e-16_ohm_m2": 22.9}, "structure": {"cell": {"a": 5.311, "b": 9.175, "c": 5.29, "beta": 109.83}, "sites": [["Ti", "4i", 0.2658, 0, 0.7571], ["Ti", "8j", 0.2473, 0.3401, 0.7666], ["C", "2a", 0, 0, 0], ["C", "2d", 0, 0.5, 0.5], ["C", "4g", 0, 0.3325, 0]], "relaxed_in": "r²SCAN", "starting_structure": "a calculated one from the Open Quantum Materials Database"}, "ground_state": {"method": "r²SCAN", "program": "dft", "energy_above_hull_meV_per_atom": 0, "magnetic_order": "none"}, "notes_on_the_results": {"notes": ["The plasma frequency is 3.71 eV at 8° from a, 3.68 along b and 2.72 at 8° from the normal to the ab plane, with a root mean square of 3.40. On their own k-mesh, these sums have 0.42 states per eV and atom at the Fermi level.", "The resistivity times λ is 13.3 × 10⁻¹⁶ Ω m² at 5° from a, 13.7 along b and 22.9 at 5° from the normal to the ab plane, with a harmonic mean of 15.6."]}, "run_times": {"this_property": ["r²SCAN single point with band energies, 3 runs (10 atoms, 448 k-points): from 9 s (bands at 183 k-points) to 14 s (bands at 464 k-points) on 16 vCPUs (AMD EPYC), summing to 36 s.", "BoltzTraP2, band interpolation and Boltzmann transport, 2 runs (10 atoms, 4 bands): 4 s (183 irreducible k-points) and 4 s (464 irreducible k-points) on 4 vCPUs (AMD EPYC).", "Together these used 10 vCPU-minutes."]}}